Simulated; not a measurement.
{"formula": "Ni3MnCr2(PO4)6", "space_group": "R3", "property": "Bader charges", "method": {"name": "r²SCAN+U (U = 2.4 eV on Ni, 1.7 eV on Mn and 1 eV on Cr), with Bader's analysis of the density", "program": "our DFT code", "known_error": "In our tests on over 100 crystals, our DFT code's and VASP's mean charges of an element differed by 0.01 e in the median, and by about 0.3 e at most, in perchlorates, where our DFT code's match a calculation with all the electrons."}, "notes": ["Sites are numbered by element in the order of the structure's list, and are given only where an element's atoms differ by 0.05 e or more.", "A Bader charge is not an oxidation state: in a salt it's usually smaller, and in an alloy it also counts how the atoms share the space.", "Our own script averages the atoms' charges, and gives any maximum of the density on a bond between two like atoms of a non-metal or metalloid to those atoms.", "The remaining notes are on the crystal's structure and ground state.", "In our tests on oxides, the gap in r²SCAN with a U missed measured ones by 0.5 eV on average, and was about as often too wide as too narrow.", "r²SCAN+U can choose the wrong magnetic order, or give one to a crystal that really has none."], "caution": "The crystal's structure or ground state is in some doubt; see the notes after the results.", "structure": {"cell": {"a": 8.467, "c": 19.877}, "sites": [["Ni", "3a", 0, 0, 0], ["Ni", "3a", 0, 0, 0.2193], ["Ni", "3a", 0, 0, 0.5037], ["Mn", "3a", 0, 0, 0.7179], ["Cr", "3a", 0, 0, 0.3622], ["Cr", "3a", 0, 0, 0.8598], ["P", "9b", 0.0008, 0.7024, 0.1084], ["P", "9b", 0.042, 0.3714, 0.2773], ["O", "9b", 0.0144, 0.1975, 0.6737], ["O", "9b", 0.0065, 0.8318, 0.4325], ["O", "9b", 0.0007, 0.797, 0.1723], ["O", "9b", 0.0126, 0.8411, 0.7855], ["O", "9b", 0.1326, 0.6709, 0.7123], ["O", "9b", 0.1658, 0.4482, 0.2169], ["O", "9b", 0.1579, 0.4919, 0.9602], ["O", "9b", 0.1708, 0.4747, 0.5941]], "relaxed_in": "r²SCAN+U (U = 2.4 eV on Ni, 1.7 eV on Mn and 1 eV on Cr)", "starting_structure": "a calculated one from the Alexandria database"}, "values": {"mean_charges_e": {"Ni": 1.52, "Mn": 2.11, "Cr": 2.01, "P": 3.89, "O": -1.42}, "charges_of_unlike_sites_e": {"O1": -1.4, "O2": -1.43, "O3": -1.4, "O4": -1.37, "O5": -1.46, "O6": -1.38, "O7": -1.45, "O8": -1.46}, "mean_basin_volumes_Å3": {"Ni": 8.2, "Mn": 6.7, "Cr": 8.5, "P": 2.8, "O": 14.3}}, "ground_state": {"method": "r²SCAN+U", "program": "our DFT code", "energy_above_hull_meV_per_atom": 119, "magnetic_order": "ferrimagnetic", "kind_of_order_is_decided_in_this_method": false}, "notes_on_the_results": {"notes": ["The remaining notes are on the crystal's structure and ground state.", "The magnetic order is undecided, since the lowest states are too close to rank with confidence."]}, "run_times": {"this_property": ["Our DFT code, r²SCAN+U single point with Bader charges (36 atoms, 6×6×6 k-mesh, spin-polarised): 2.0 min on 16 vCPUs (AMD EPYC)."]}}